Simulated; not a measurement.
{"formula": "LaOCl", "space_group": "P4/nmm", "property": "the gap in a hybrid whose share of exact exchange follows the crystal's screening", "method": {"name": "a dielectric-dependent hybrid, starting from the crystal as relaxed in r²SCAN", "program": "dft", "run_in": "DD-r²SCANH with spin–orbit coupling", "in_general": "DD-r²SCANH is r²SCAN with a share 1/ε∞ of exact exchange at every range. Elements beyond Ni bring spin–orbit coupling, except beside some lanthanides. Zero-point motion, narrowing wide gaps by up to 1 eV, is omitted. Allowing for both, over 39 solids (Riemelmoser et al., 2026, Nat. Commun. 17, 8323) its mean error was 0.1 eV for gaps under 4.5 eV and 0.4 above. HSE06 rivals it only below 2 eV. The DFT code gives the permittivity and the levels, and our own scripts find the band edges among them.", "caveats": ["This hybrid has no fitted number, but its authors chose r²SCAN as its base by agreement with measured band gaps, and this crystal may have been among those compared."]}, "notes": ["The DFT code calculated the crystal as relaxed in r²SCAN, with no atom moved, in the dielectric-dependent hybrid DD-r²SCANH, which here is r²SCAN with 24.8% exact exchange at every range."], "caution": "Some of these results are doubtful; see the notes after them.", "structure": {"origin_choice": 2, "cell": {"a": 4.119, "c": 6.947}, "sites": [["La", "2c", 0.25, 0.25, 0.1744], ["O", "2a", 0.75, 0.25, 0], ["Cl", "2c", 0.25, 0.25, 0.6317]], "relaxed_in": "r²SCAN", "starting_structure": "a measured one from the Crystallography Open Database"}, "values": {"band_gap_by_DD-r²SCANH_in_eV": 6.67, "excess_of_the_least_direct_gap_over_the_band_gap_by_DD-r²SCANH_in_eV": 0, "electronic_permittivity_by_r²SCAN": 4.04}, "notes_on_the_results": {"notes": ["That share is the inverse of the electronic permittivity, which by perturbation theory in r²SCAN is 4.04, the mean of the principal values 3.88, 4.12 and 4.12.", "Band gap in DD-r²SCANH, with spin–orbit coupling: 6.67 eV, direct, at Γ. Without the coupling the band gap is 6.73 eV.", "This crystal may have f levels at a band edge. None of the solids behind this hybrid's stated error does, so its error here may be larger."]}, "run_times": {"this_calculation": ["r²SCAN DFPT permittivity and Born charges with their ground state (6 atoms, 72 k-points, further k-points of its own for the field's response): 7 s on 4 vCPUs (AMD EPYC).", "r²SCAN-based global hybrid single point with band energies (6 atoms, 75 k-points, bands at 7 k-points): 69 s on 16 vCPUs (AMD EPYC).", "r²SCAN+SOC single point with band energies (6 atoms, 75 k-points, with a search for the band edges over many further k-points): 6 s on 16 vCPUs (Intel Xeon).", "r²SCAN-based global hybrid+SOC single point (6 atoms, 75 k-points): 65 s on 16 vCPUs (Intel Xeon).", "Together these used 38 vCPU-minutes."]}}